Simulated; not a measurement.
{"formula": "HfMn3B2", "space_group": "P6/mmm", "property": "plasma frequency and Fermi velocity", "method": {"name": "r²SCAN", "program": "The DFT code and BoltzTraP2 26.3.1", "known_error": "In our tests on 28 metals, its plasma frequencies missed the measured ones by 13% in the median and were mostly too high, most of all in the magnets Fe and FeSn, at 1.7 and 2.6 times the measured."}, "notes": ["BoltzTraP2 interpolated the bands from 1540 irreducible k-points. The sums over the Fermi surface are at 300 K, without spin–orbit coupling. The plasma frequency is Drude's, unscreened. All electrons are taken to have one mean free path λ, which isn't calculated. Correlations that make electrons heavier are left out.", "These are the figures of the magnetic order that is given, and can change much with that order.", "The remaining notes are on the crystal's structure and ground state.", "r²SCAN can give a metal moments that are too large, or that the real one lacks, and can choose the wrong order."], "structure": {"cell": {"a": 5.006, "c": 3.094}, "sites": [["Hf", "1a", 0, 0, 0], ["Mn", "3g", 0.5, 0, 0.5], ["B", "2c", "1/3", "2/3", 0]], "relaxed_in": "r²SCAN", "starting_structure": "a calculated one from the Alexandria database"}, "values": {"plasma_frequency_eV": 3.92, "rms_fermi_velocity_1e5_m_per_s": 3.78, "resistivity_times_mean_free_path_1e-16_ohm_m2": 13.8, "lowest_plasma_frequency_eV": 2.95, "highest_plasma_frequency_eV": 5.35, "resistivity_times_mean_free_path_along_best_axis_1e-16_ohm_m2": 9.1, "resistivity_times_mean_free_path_along_worst_axis_1e-16_ohm_m2": 18.5, "spin_polarisation_of_current_percent": 41}, "ground_state": {"method": "r²SCAN", "program": "dft", "energy_above_hull_meV_per_atom": 158, "magnetic_order": "ferromagnetic"}, "notes_on_the_results": {"notes": ["The plasma frequency is 2.95 eV in the ab plane and 5.35 along c, with a root mean square of 3.92.", "The resistivity times λ is 18.5 × 10⁻¹⁶ Ω m² in the ab plane and 9.10 along c, with a harmonic mean of 13.8.", "The mean plasma frequency is 3.29 eV for the majority spin and 2.12 eV for the minority spin, which add in squares. In these sums the two spins have 0.15 and 0.31 states per eV and atom, with root-mean-square velocities of 5.62 and 2.48 × 10⁵ m/s. With one relaxation time, the current's spin polarisation is 41%, in favour of the majority spin."]}, "run_times": {"this_property": ["r²SCAN single point with band energies (6 atoms, 1,600 k-points, bands at 96 k-points, spin-polarised): 18 s on 4 vCPUs (Intel Xeon).", "r²SCAN single point with band energies, 7 runs (6 atoms, 1,600 k-points, spin-polarised): from 5 s (bands at 231 k-points) to 17 s (bands at 320 k-points) on 16 vCPUs, summing to 77 s.", "BoltzTraP2, band interpolation and Boltzmann transport, 4 runs (6 atoms, 9 bands): from 7 s (96 irreducible k-points) to 24 s (1,540 irreducible k-points) on 4 vCPUs (AMD EPYC), summing to 51 s.", "Together these used 25 vCPU-minutes."]}}